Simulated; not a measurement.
{"formula": "Y4Sc3Rh2", "space_group": "C2/m", "property": "Bader charges", "method": {"name": "r²SCAN, with Bader's analysis of the density", "program": "our DFT code", "known_error": "In our tests on over 100 crystals, our DFT code's and VASP's mean charges of an element differed by 0.01 e in the median, and by about 0.3 e at most, in perchlorates, where our DFT code's match a calculation with all the electrons."}, "notes": ["Sites are numbered by element in the order of the structure's list, and are given only where an element's atoms differ by 0.05 e or more.", "A Bader charge is not an oxidation state: in a salt it's usually smaller, and in an alloy it also counts how the atoms share the space.", "Our own script averages the atoms' charges, and gives any maximum of the density on a bond between two like atoms of a non-metal or metalloid to those atoms."], "caution": "Some of these results are doubtful; see the notes after them.", "structure": {"cell": {"a": 16.101, "b": 3.664, "c": 8.48, "beta": 112.5}, "sites": [["Y", "4i", 0.2293, 0, 0.1613], ["Y", "4i", 0.3819, 0, 0.6145], ["Sc", "2a", 0, 0, 0], ["Sc", "4i", 0.0712, 0, 0.6917], ["Rh", "4i", 0.3868, 0, 0.0685]], "relaxed_in": "r²SCAN", "starting_structure": "a calculated one from the Alexandria database"}, "values": {"mean_charges_e": null}, "ground_state": {"method": "r²SCAN", "program": "our DFT code", "energy_above_hull_meV_per_atom": 59, "magnetic_order": "ferromagnetic"}, "notes_on_the_results": {"notes": ["A run for this analysis departs from the ground state's: a moment differs by 0.37 μB. So one of the two isn't converged, or they are in different states. For that reason its figures, which follow, don't count as the crystal's values.", "Bader charges, in e, as each element's mean: Y +0.88, Sc +0.62 and Rh −2.69.", "Where an element's atoms differ, their charges by site are: Y1 +1.04, Y2 +0.72, Sc1 +1.25 and Sc2 +0.31.", "The atoms' regions have mean volumes, in Å³, of: Y 25.1, Sc 20.6 and Rh 34.5.", "The remaining notes are on the crystal's structure and ground state.", "DFT often gives a metal weak moments that the real one lacks, so this one's may not be real."]}, "run_times": {"this_property": ["Our DFT code, r²SCAN single point with Bader charges, 2 runs (9 atoms, 450 k-points, spin-polarised): 1.9 to 9.7 min each on 16 vCPUs (AMD EPYC)."]}}